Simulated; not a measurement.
{"formula": "Fr3Lu(PO4)2", "space_group": "P-3m1", "property": "point defect", "of": {"defect": "Cl on O's site", "site": ["O", "2d", "1/3", "2/3", 0.8714]}, "method": {"name": "HSE06 supercell at one k-point, with the atoms held where r²SCAN left them after a search in PBEsol, and corrected for its size", "program": "VASP 6.6.1, with our DFT code for the band gap and the permittivities, and pydefect 0.10.1 for the correction", "known_error": "Twenty donors' levels were 0.13 eV from measured ones on average, but the eight deeper than 0.1 eV were 0.3 off and the worst 1.2."}, "notes": ["Charges from +1 to −1 were calculated, in a supercell of 56 atoms whose images lie 10.5 Å apart. There, at one mean-value k-point, away from Γ, VASP relaxed twelve defect structures with PBEsol, and then, with r²SCAN, the best at each charge that the defect held. A relaxation stops, often at its first step in the second functional, once it is predicted to gain under 4 meV more in the first or 8 meV in the second, and that gain is counted. One that runs out of steps may have up to 50 meV left. The size correction (after Kumagai and Oba) uses a static permittivity of 9.5 to 11.4 by axis. Of two sites it is on the one that is lowest at a charge of +1, by 0.82 eV in PBEsol. Its other charges were started only there, and on another site its levels may differ.", "VASP then ran HSE06 on three of the defect's structures and on the perfect cell, with the atoms held. Those are the states that were stable in r²SCAN or might become so, and the hybrid hasn't tested any other charge. The valence-band top is the perfect cell's highest level, moved by r²SCAN's step from its k-point to the true top, and the gap of 6.1 eV is HSE06's by our DFT code. These values leave out spin–orbit coupling, which hardly changes the ground state's gap.", "Only the nearest neighbours are listed, so longer bonds may be left out.", "The remaining notes are on the crystal's structure and ground state.", "Nearly all the compounds of Fr from which the hull is built are copies of like elements' compounds, so a missing competing phase is likelier than usual.", "The gap in r²SCAN is typically 20 to 30% too narrow, by our tests."], "caution": "Some of these results are doubtful; see the notes after them.", "structure": {"cell": {"a": 5.768, "c": 8.76}, "sites": [["Fr", "1a", 0, 0, 0], ["Fr", "2d", "1/3", "2/3", 0.2264], ["Lu", "1b", 0, 0, 0.5], ["P", "2d", "1/3", "2/3", 0.6967], ["O", "2d", "1/3", "2/3", 0.8714], ["O", "6i", 0.1865, 0.8135, 0.6382]], "relaxed_in": "r²SCAN", "starting_structure": "a guess, made by putting other elements into a known structure and scaling its cell"}, "values": {"host_band_gap_eV": 6.08, "stable_charges": [1, -1], "further_charges_may_be_stable": true, "transition_levels": [{"charges": "+1/-1", "above_valence_band_eV": 3.83, "below_conduction_band_eV": 2.26}]}, "ground_state": {"method": "r²SCAN", "program": "our DFT code", "energy_above_hull_meV_per_atom": 0, "magnetic_order": "none"}, "notes_on_the_results": {"notes": ["As the Fermi level rises through the gap, the defect's charge goes from +1 to −1. (+1/−1) lies 3.83 eV above the valence-band top and 2.26 eV below the conduction-band bottom. It takes more than one electron at once, but there the charge 0 lies 0.04 eV higher, so near that a negative U isn't shown.", "Counting from the valence-band top, the study from r²SCAN's energies, in the same gap, has (+1/0) at 3.72 eV; (0/−1) at 3.89 eV.", "At a charge of +1, it has 1 P at 2.15 Å, where O had 1 P at 1.53 Å, and lies 0.3 Å off the site. At a charge of −1, it has 3 O at 3.06 to 3.10 Å, 7 Fr at 3.12 to 3.54 Å and 1 P at 3.33 Å, where O had 1 P at 1.53 Å, 3 O at 2.51 Å and 7 Fr at 3.11 to 3.52 Å, and lies 0.6 Å off the site, and one P atom has moved 1.2 Å away from the defect's site.", "HSE06 often makes so wide a gap too narrow, by a few tenths of an eV or, in the widest, by over 2 eV, so levels may lie further from one edge or both than is given, and one just inside the true gap may be missed."]}, "run_times": {"this_property": ["Our DFT code, r²SCAN single point (14 atoms, 48 k-points): 12 s on 4 vCPUs (Intel Xeon).", "Our DFT code, HSE06 single point with band energies (14 atoms, 36 k-points, bands at 2 k-points): 2.6 min on 16 vCPUs (Intel Xeon).", "Our DFT code, r²SCAN single point with band energies (14 atoms, 100 k-points, bands at 4 k-points): 16 s on 4 vCPUs (Intel Xeon).", "Our DFT code, r²SCAN DFPT Γ-point phonons, permittivity and Born charges with their ground state (14 atoms, 48 k-points, 4×4×4 k-mesh for the field's response in a reduced basis): 3.2 min on 16 vCPUs (AMD EPYC).", "pydefect, finite-size charge corrections, 13 runs: 2 to 3 s each on 4 vCPUs, summing to 28 s.", "Its runs, timed or not, include those on the perfect crystal, and the semilocal search for the defect's structures."]}}